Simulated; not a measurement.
{"material": "amorphous Sr₀.₆Ti₀.₄O₁.₀₂N₀.₂₅ on 4H-SiC", "family": "amorphous insulators on GaN and silicon carbide", "design": {"channel": "4H-SiC", "host": "Sr", "guest": "Ti", "share": 0.4, "nitrogen": 0.2}, "what": "one periodic stack of amorphous Sr₀.₆Ti₀.₄O₁.₀₂N₀.₂₅ and 4H-SiC(0001), with two interfaces", "formula": "Sr27Ti18C120H24N14O54Si120", "method": "Quenched from the melt with the learned potential PET-MAD, and partly relaxed in r²SCAN with the channel's inner planes held. The barriers use this stack's line-up, HSE06 edges for the channel, and dielectric-dependent PBE0 edges for the vibrating glass. The channel is two mirrored halves, whose backs are capped with hydrogen and face each other across a gap.", "check_against_measurements": {"summary": "Barriers for holes were compared with 18 photoemission values from three groups, mostly of simple oxides on GaN. A change of insulator within one group's values was 0.63 eV off, against 1.03 eV for predicting no change, but among the metal oxides alone it was hardly better than predicting no change. Barriers for electrons failed the same check (1.6 eV off, no better than no change), and oxynitrides, the interface's own dipole and the other properties are unchecked.", "properties": {"barrier for holes": {"bar": "missed, with an error in a change of 0.63 eV, where 0.5 was allowed and predicting no change gives 1.03", "least_change_taken_as_resolved": "0.65 eV"}}, "failed": {"barrier for electrons": "an error in a change of 1.63 eV, against a bar of 0.50 and 1.60 for predicting no change"}}, "known_limit": "Against 12 measured cases on GaN and SiC, ten of this method's conduction edges were within about 0.8 eV, as often high as low. MgO's was about 3 eV too low, and that of an oxide of Al and Ti 1.5 eV too high. So a change in the barrier for electrons between insulators was no better than predicting none.", "caveats": ["By our own rule, a cell is partly crystallised if its cations' strongest Bragg peak is over half a perfect crystal's. Glassy ones have 0.15 to 0.4 of it, and some lie between.", "The hybrid's gaps of these glasses can miss those of real films by about 2 eV either way. Silica's is 9.9 eV against a measured 8.9 (Afanas'ev and Stesmans, 2000), and MgO's barriers on GaN are 2.3 eV for holes and 0.1 for electrons, against a measured 1.2 and 2.8 (Supardan and colleagues, 2019)."], "quench_ps": 13.8, "partly_crystallised": false, "strongest_bragg_peak_of_the_cations": 0.194, "barriers_ev": {"electrons": 1.118, "holes": 0.469}, "r2scan_gap_at_one_k_point_ev": 0.61, "largest_force_left_ev_angstrom": 0.121, "structure_from_learned_potential": {"lattice_angstrom": [[9.228, 5.328, 0.0], [-9.228, 5.328, 0.0], [0.0, 0.0, 49.306]], "sites_fractional": [["Si", 0.0001, 0.5026, 0.548], ["Si", 0.1602, 0.8233, 0.5561], ["Si", 0.0048, 0.0007, 0.5568], ["Si", 0.1637, 0.3346, 0.5579], ["Si", 0.3375, 0.6647, 0.557], ["Si", 0.3367, 0.1715, 0.5573], ["Si", 0.5026, 0.5026, 0.5582], ["Si", 0.6655, 0.8379, 0.5559], ["Si", 0.4961, 0.9997, 0.5607], ["Si", 0.6711, 0.3367, 0.5571], ["Si", 0.8317, 0.6681, 0.5549], ["Si", 0.8297, 0.1639, 0.5456], ["C", 0.1705, 0.6642, 0.542], ["C", 0.3299, 0.9968, 0.5449], ["C", 0.1664, 0.169, 0.5444], ["C", 0.3322, 0.4971, 0.5439], ["C", 0.4985, 0.8363, 0.544], ["C", 0.5046, 0.3367, 0.5433], ["C", 0.6663, 0.6699, 0.543], ["C", 0.8379, 0.0005, 0.5423], ["C", 0.6625, 0.1644, 0.5433], ["C", 0.8339, 0.5029, 0.5424], ["C", 0.9996, 0.8336, 0.5427], ["C", 0.9983, 0.3337, 0.5424], ["Si", 0.1684, 0.6672, 0.5038], ["Si", 0.333, 0.9994, 0.506], ["Si", 0.1675, 0.1672, 0.5056], ["Si", 0.3339, 0.4992, 0.5056], ["Si", 0.4992, 0.8339, 0.5056], ["Si", 0.5004, 0.3341, 0.5055], ["Si", 0.6656, 0.6669, 0.505], ["Si", 0.8342, 0.9988, 0.5038], ["Si", 0.6635, 0.1652, 0.5043], ["Si", 0.8322, 0.5007, 0.5038], ["Si", 0.0004, 0.8344, 0.5047], ["Si", 0.0011, 0.3338, 0.5031], ["C", 0.1667, 0.5, 0.4921], ["C", 0.3333, 0.8333, 0.4921], ["C", 0.1667, 1.0, 0.4921], ["C", 0.3333, 0.3333, 0.4921], ["C", 0.5, 0.6667, 0.4921], ["C", 0.5, 0.1667, 0.4921], ["C", 0.6667, 0.5, 0.4921], ["C", 0.8333, 0.8333, 0.4921], ["C", 0.6667, 1.0, 0.4921], ["C", 0.8333, 0.3333, 0.4921], ["C", 0.0, 0.6667, 0.4921], ["C", 0.0, 0.1667, 0.4921], ["Si", 0.1667, 0.5, 0.4537], ["Si", 0.3333, 0.8333, 0.4537], ["Si", 0.1667, 1.0, 0.4537], ["Si", 0.3333, 0.3333, 0.4537], ["Si", 0.5, 0.6667, 0.4537], ["Si", 0.5, 0.1667, 0.4537], ["Si", 0.6667, 0.5, 0.4537], ["Si", 0.8333, 0.8333, 0.4537], ["Si", 0.6667, 1.0, 0.4537], ["Si", 0.8333, 0.3333, 0.4537], ["Si", 0.0, 0.6667, 0.4537], ["Si", 0.0, 0.1667, 0.4537], ["C", 0.1667, 0.6667, 0.4409], ["C", 0.3333, 0.0, 0.4409], ["C", 0.1667, 0.1667, 0.4409], ["C", 0.3333, 0.5, 0.4409], ["C", 0.5, 0.8333, 0.4409], ["C", 0.5, 0.3333, 0.4409], ["C", 0.6667, 0.6667, 0.4409], ["C", 0.8333, 0.0, 0.4409], ["C", 0.6667, 0.1667, 0.4409], ["C", 0.8333, 0.5, 0.4409], ["C", 0.0, 0.8333, 0.4409], ["C", 0.0, 0.3333, 0.4409], ["Si", 0.1667, 0.6667, 0.4026], ["Si", 0.3333, 0.0, 0.4026], ["Si", 0.1667, 0.1667, 0.4026], ["Si", 0.3333, 0.5, 0.4026], ["Si", 0.5, 0.8333, 0.4026], ["Si", 0.5, 0.3333, 0.4026], ["Si", 0.6667, 0.6667, 0.4026], ["Si", 0.8333, 0.0, 0.4026], ["Si", 0.6667, 0.1667, 0.4026], ["Si", 0.8333, 0.5, 0.4026], ["Si", 0.0, 0.8333, 0.4026], ["Si", 0.0, 0.3333, 0.4026], ["C", 1.0, 0.5, 0.3899], ["C", 0.1667, 0.8333, 0.3899], ["C", 0.0, 0.0, 0.3899], ["C", 0.1667, 0.3333, 0.3899], ["C", 0.3333, 0.6667, 0.3899], ["C", 0.3333, 0.1667, 0.3899], ["C", 0.5, 0.5, 0.3899], ["C", 0.6667, 0.8333, 0.3899], ["C", 0.5, 1.0, 0.3899], ["C", 0.6667, 0.3333, 0.3899], ["C", 0.8333, 0.6667, 0.3899], ["C", 0.8333, 0.1667, 0.3899], ["Si", 1.0, 0.5, 0.3515], ["Si", 0.1667, 0.8333, 0.3515], ["Si", 0.0, 0.0, 0.3515], ["Si", 0.1667, 0.3333, 0.3515], ["Si", 0.3333, 0.6667, 0.3515], ["Si", 0.3333, 0.1667, 0.3515], ["Si", 0.5, 0.5, 0.3515], ["Si", 0.6667, 0.8333, 0.3515], ["Si", 0.5, 1.0, 0.3515], ["Si", 0.6667, 0.3333, 0.3515], ["Si", 0.8333, 0.6667, 0.3515], ["Si", 0.8333, 0.1667, 0.3515], ["C", 0.1667, 0.6667, 0.3387], ["C", 0.3333, 0.0, 0.3387], ["C", 0.1667, 0.1667, 0.3387], ["C", 0.3333, 0.5, 0.3387], ["C", 0.5, 0.8333, 0.3387], ["C", 0.5, 0.3333, 0.3387], ["C", 0.6667, 0.6667, 0.3387], ["C", 0.8333, 0.0, 0.3387], ["C", 0.6667, 0.1667, 0.3387], ["C", 0.8333, 0.5, 0.3387], ["C", 0.0, 0.8333, 0.3387], ["C", 0.0, 0.3333, 0.3387], ["H", 0.1667, 0.6667, 0.317], ["H", 0.3333, 0.0, 0.317], ["H", 0.1667, 0.1667, 0.317], ["H", 0.3333, 0.5, 0.317], ["H", 0.5, 0.8333, 0.317], ["H", 0.5, 0.3333, 0.317], ["H", 0.6667, 0.6667, 0.317], ["H", 0.8333, 0.0, 0.317], ["H", 0.6667, 0.1667, 0.317], ["H", 0.8333, 0.5, 0.317], ["H", 0.0, 0.8333, 0.317], ["H", 0.0, 0.3333, 0.317], ["Si", 0.0018, 0.5119, 0.9982], ["Si", 0.1662, 0.8361, 0.9981], ["Si", 0.9973, 0.0002, 0.0001], ["Si", 0.1595, 0.3298, 0.9982], ["Si", 0.3325, 0.6594, 0.9979], ["Si", 0.3331, 0.1666, 0.9993], ["Si", 0.5044, 0.5012, 0.0001], ["Si", 0.6646, 0.833, 0.9992], ["Si", 0.4965, 0.0004, 0.0004], ["Si", 0.6703, 0.3371, 0.9995], ["Si", 0.8327, 0.6691, 1.0], ["Si", 0.8315, 0.1677, 0.0077], ["C", 0.1697, 0.6701, 0.0116], ["C", 0.3312, 0.0006, 0.0127], ["C", 0.1655, 0.1667, 0.012], ["C", 0.3313, 0.4945, 0.012], ["C", 0.498, 0.8324, 0.0116], ["C", 0.5007, 0.3321, 0.0125], ["C", 0.6676, 0.6698, 0.0131], ["C", 0.8314, 0.0001, 0.0132], ["C", 0.6642, 0.1671, 0.0133], ["C", 0.8341, 0.5035, 0.0127], ["C", 0.9994, 0.8342, 0.0126], ["C", 0.9978, 0.3387, 0.0121], ["Si", 0.1673, 0.6678, 0.0502], ["Si", 0.3321, 0.9995, 0.0509], ["Si", 0.1674, 0.167, 0.0506], ["Si", 0.333, 0.4988, 0.0504], ["Si", 0.4988, 0.8323, 0.0504], ["Si", 0.4998, 0.3331, 0.0508], ["Si", 0.6667, 0.6671, 0.0511], ["Si", 0.8329, 0.9989, 0.0519], ["Si", 0.6655, 0.1669, 0.052], ["Si", 0.8337, 0.5012, 0.0509], ["Si", 0.0004, 0.8333, 0.0508], ["Si", 0.0008, 0.3357, 0.0514], ["C", 0.1667, 0.5, 0.0637], ["C", 0.3333, 0.8333, 0.0637], ["C", 0.1667, 1.0, 0.0637], ["C", 0.3333, 0.3333, 0.0637], ["C", 0.5, 0.6667, 0.0637], ["C", 0.5, 0.1667, 0.0637], ["C", 0.6667, 0.5, 0.0637], ["C", 0.8333, 0.8333, 0.0637], ["C", 0.6667, 1.0, 0.0637], ["C", 0.8333, 0.3333, 0.0637], ["C", 0.0, 0.6667, 0.0637], ["C", 0.0, 0.1667, 0.0637], ["Si", 0.1667, 0.5, 0.1021], ["Si", 0.3333, 0.8333, 0.1021], ["Si", 0.1667, 1.0, 0.1021], ["Si", 0.3333, 0.3333, 0.1021], ["Si", 0.5, 0.6667, 0.1021], ["Si", 0.5, 0.1667, 0.1021], ["Si", 0.6667, 0.5, 0.1021], ["Si", 0.8333, 0.8333, 0.1021], ["Si", 0.6667, 1.0, 0.1021], ["Si", 0.8333, 0.3333, 0.1021], ["Si", 0.0, 0.6667, 0.1021], ["Si", 0.0, 0.1667, 0.1021], ["C", 0.1667, 0.6667, 0.1149], ["C", 0.3333, 0.0, 0.1149], ["C", 0.1667, 0.1667, 0.1149], ["C", 0.3333, 0.5, 0.1149], ["C", 0.5, 0.8333, 0.1149], ["C", 0.5, 0.3333, 0.1149], ["C", 0.6667, 0.6667, 0.1149], ["C", 0.8333, 0.0, 0.1149], ["C", 0.6667, 0.1667, 0.1149], ["C", 0.8333, 0.5, 0.1149], ["C", 0.0, 0.8333, 0.1149], ["C", 0.0, 0.3333, 0.1149], ["Si", 0.1667, 0.6667, 0.1532], ["Si", 0.3333, 0.0, 0.1532], ["Si", 0.1667, 0.1667, 0.1532], ["Si", 0.3333, 0.5, 0.1532], ["Si", 0.5, 0.8333, 0.1532], ["Si", 0.5, 0.3333, 0.1532], ["Si", 0.6667, 0.6667, 0.1532], ["Si", 0.8333, 0.0, 0.1532], ["Si", 0.6667, 0.1667, 0.1532], ["Si", 0.8333, 0.5, 0.1532], ["Si", 0.0, 0.8333, 0.1532], ["Si", 0.0, 0.3333, 0.1532], ["C", 1.0, 0.5, 0.1659], ["C", 0.1667, 0.8333, 0.1659], ["C", 0.0, 0.0, 0.1659], ["C", 0.1667, 0.3333, 0.1659], ["C", 0.3333, 0.6667, 0.1659], ["C", 0.3333, 0.1667, 0.1659], ["C", 0.5, 0.5, 0.1659], ["C", 0.6667, 0.8333, 0.1659], ["C", 0.5, 1.0, 0.1659], ["C", 0.6667, 0.3333, 0.1659], ["C", 0.8333, 0.6667, 0.1659], ["C", 0.8333, 0.1667, 0.1659], ["Si", 1.0, 0.5, 0.2043], ["Si", 0.1667, 0.8333, 0.2043], ["Si", 0.0, 0.0, 0.2043], ["Si", 0.1667, 0.3333, 0.2043], ["Si", 0.3333, 0.6667, 0.2043], ["Si", 0.3333, 0.1667, 0.2043], ["Si", 0.5, 0.5, 0.2043], ["Si", 0.6667, 0.8333, 0.2043], ["Si", 0.5, 1.0, 0.2043], ["Si", 0.6667, 0.3333, 0.2043], ["Si", 0.8333, 0.6667, 0.2043], ["Si", 0.8333, 0.1667, 0.2043], ["C", 0.1667, 0.6667, 0.2171], ["C", 0.3333, 0.0, 0.2171], ["C", 0.1667, 0.1667, 0.2171], ["C", 0.3333, 0.5, 0.2171], ["C", 0.5, 0.8333, 0.2171], ["C", 0.5, 0.3333, 0.2171], ["C", 0.6667, 0.6667, 0.2171], ["C", 0.8333, 0.0, 0.2171], ["C", 0.6667, 0.1667, 0.2171], ["C", 0.8333, 0.5, 0.2171], ["C", 0.0, 0.8333, 0.2171], ["C", 0.0, 0.3333, 0.2171], ["H", 0.1667, 0.6667, 0.2388], ["H", 0.3333, 0.0, 0.2388], ["H", 0.1667, 0.1667, 0.2388], ["H", 0.3333, 0.5, 0.2388], ["H", 0.5, 0.8333, 0.2388], ["H", 0.5, 0.3333, 0.2388], ["H", 0.6667, 0.6667, 0.2388], ["H", 0.8333, 0.0, 0.2388], ["H", 0.6667, 0.1667, 0.2388], ["H", 0.8333, 0.5, 0.2388], ["H", 0.0, 0.8333, 0.2388], ["H", 0.0, 0.3333, 0.2388], ["Sr", 0.563, 0.3047, 0.8846], ["O", 0.827, 0.6651, 0.588], ["O", 0.6356, 0.7051, 0.8313], ["O", 0.1288, 0.7735, 0.5873], ["O", 0.0184, 0.3054, 0.8965], ["Sr", 0.9479, 0.9479, 0.6665], ["Sr", 0.5384, 0.158, 0.764], ["O", 0.004, 0.5294, 0.9653], ["O", 0.0238, 0.0595, 0.8666], ["O", 0.6239, 0.1341, 0.8071], ["O", 0.5178, 0.3537, 0.9268], ["O", 0.6929, 0.0036, 0.8616], ["Ti", 0.0147, 0.694, 0.9381], ["O", 0.689, 0.6709, 0.9213], ["O", 0.2181, 0.4243, 0.7529], ["Ti", 0.1301, 0.0028, 0.9465], ["Ti", 0.0434, 0.7425, 0.8262], ["O", 0.7643, 0.3904, 0.7553], ["O", 0.7731, 0.8597, 0.7002], ["O", 0.2647, 0.7759, 0.6461], ["O", 0.5152, 0.5386, 0.7749], ["O", 0.5154, 0.285, 0.6398], ["Ti", 0.8195, 0.8606, 0.94], ["Ti", 0.9772, 0.3206, 0.6636], ["N", 0.3162, 0.1918, 0.761], ["Sr", 0.3259, 0.3646, 0.6214], ["O", 0.9664, 0.685, 0.6678], ["Ti", 0.8866, 0.4993, 0.7823], ["O", 0.834, 0.5165, 0.9201], ["N", 0.6974, 0.3399, 0.5906], ["O", 0.3609, 0.8642, 0.7611], ["Sr", 0.7894, 0.7994, 0.8744], ["Sr", 0.8628, 0.1959, 0.8318], ["Sr", 0.1224, 0.5706, 0.6163], ["O", 0.9783, 0.7426, 0.8601], ["Sr", 0.2345, 0.604, 0.787], ["O", 0.7943, 0.0307, 0.7425], ["Sr", 0.6042, 0.6687, 0.7309], ["O", 0.1021, 0.9119, 0.8091], ["N", 0.9509, 0.3495, 0.6987], ["Sr", 0.8904, 0.3015, 0.9413], ["N", 0.5064, 0.0233, 0.5955], ["Sr", 0.7154, 0.0754, 0.6996], ["N", 0.5921, 0.1279, 0.9157], ["O", 0.873, 0.627, 0.8069], ["Sr", 0.9725, 0.5153, 0.8784], ["O", 0.8309, 0.6666, 0.9663], ["O", 0.8688, 0.7962, 0.7504], ["Sr", 0.3696, 0.8201, 0.9365], ["Sr", 0.2254, 0.9591, 0.6176], ["Sr", 0.2418, 0.5055, 0.7042], ["N", 0.348, 0.1865, 0.5912], ["Sr", 0.3261, 0.4203, 0.9377], ["O", 0.1924, 0.9863, 0.6651], ["Sr", 0.4939, 0.8131, 0.6232], ["O", 0.1879, 0.7014, 0.8312], ["O", 0.9937, 0.983, 0.5905], ["N", 0.6818, 0.3334, 0.9649], ["O", 0.1282, 0.3177, 0.9661], ["N", 0.9795, 0.9938, 0.9657], ["Sr", 0.3287, 0.158, 0.7028], ["O", 0.972, 0.1095, 0.7998], ["Sr", 0.8368, 0.8531, 0.7979], ["Ti", 0.5275, 0.1894, 0.9462], ["Sr", 0.924, 0.5548, 0.717], ["O", 0.0687, 0.0495, 0.7147], ["Sr", 0.1413, 0.8952, 0.759], ["O", 0.5003, 0.022, 0.9677], ["Ti", 0.5209, 0.2105, 0.6068], ["O", 0.8623, 0.1209, 0.6547], ["O", 0.5088, 0.5159, 0.5904], ["O", 0.3391, 0.5059, 0.8211], ["Ti", 0.378, 0.8591, 0.7246], ["O", 0.039, 0.6251, 0.7623], ["N", 0.5093, 0.3523, 0.822], ["O", 0.176, 0.4151, 0.6556], ["O", 0.4545, 0.752, 0.7122], ["O", 0.902, 0.3906, 0.6371], ["N", 0.8207, 0.9989, 0.9141], ["Ti", 0.3635, 0.3762, 0.754], ["O", 0.3324, 0.1582, 0.9653], ["Ti", 0.6814, 0.5174, 0.9413], ["O", 0.4228, 0.4179, 0.7177], ["Ti", 0.5712, 0.2204, 0.8322], ["O", 0.3351, 0.6639, 0.5894], ["Sr", 0.9704, 0.2513, 0.762], ["O", 0.7649, 0.7709, 0.6368], ["N", 0.1915, 0.7771, 0.7097], ["Sr", 0.8138, 0.1749, 0.6089], ["Ti", 0.015, 0.1331, 0.8987], ["O", 0.1361, 0.7013, 0.9115], ["N", 0.6867, 0.8708, 0.5896], ["O", 0.3374, 0.6406, 0.9656], ["O", 0.1292, 0.3365, 0.5898], ["Sr", 0.1845, 0.9479, 0.8818], ["Sr", 0.455, 0.7881, 0.8464], ["O", 0.4877, 0.0548, 0.7151], ["Ti", 0.8907, 0.9446, 0.7288], ["N", 0.9937, 0.8545, 0.9228], ["Sr", 0.2139, 0.1748, 0.8154], ["O", 0.9674, 0.4058, 0.7984], ["Ti", 0.1585, 0.8019, 0.6734], ["O", 0.4976, 0.8199, 0.8957], ["O", 0.7411, 0.3241, 0.8533], ["N", 0.1583, 0.8445, 0.9631], ["O", 0.4161, 0.0944, 0.8546], ["Sr", 0.759, 0.5153, 0.6336], ["O", 0.5296, 0.5076, 0.9676], ["Ti", 0.512, 0.5246, 0.8138], ["Ti", 0.651, 0.0009, 0.8969], ["Ti", 0.8119, 0.8186, 0.6029], ["O", 0.1813, 0.1498, 0.9161], ["O", 0.6805, 0.8417, 0.9664]]}, "structure_after_r2scan": {"lattice_angstrom": [[9.228, 5.328, 0.0], [-9.228, 5.328, 0.0], [0.0, 0.0, 49.306]], "sites_fractional": [["Si", 0.9996, 0.502, 0.5475], ["Si", 0.1596, 0.8225, 0.5568], ["Si", 0.0057, 0.0003, 0.557], ["Si", 0.164, 0.3334, 0.5578], ["Si", 0.3374, 0.6636, 0.5573], ["Si", 0.3373, 0.1689, 0.5577], ["Si", 0.5013, 0.5001, 0.5584], ["Si", 0.6657, 0.8347, 0.5563], ["Si", 0.4972, 0.9975, 0.5606], ["Si", 0.6721, 0.3361, 0.5568], ["Si", 0.8316, 0.667, 0.555], ["Si", 0.8295, 0.1635, 0.5458], ["C", 0.1702, 0.6638, 0.5424], ["C", 0.3302, 0.9952, 0.5451], ["C", 0.1675, 0.1684, 0.5445], ["C", 0.3321, 0.4965, 0.544], ["C", 0.4994, 0.8345, 0.5442], ["C", 0.5042, 0.335, 0.5435], ["C", 0.6656, 0.6674, 0.5431], ["C", 0.8375, 0.0002, 0.5428], ["C", 0.6629, 0.1637, 0.5432], ["C", 0.8337, 0.5023, 0.5421], ["C", 0.9995, 0.8327, 0.543], ["C", 0.9984, 0.3329, 0.5421], ["Si", 0.1683, 0.6672, 0.504], ["Si", 0.3327, 0.9988, 0.5063], ["Si", 0.1681, 0.1671, 0.5058], ["Si", 0.3341, 0.4989, 0.5057], ["Si", 0.4992, 0.8331, 0.5058], ["Si", 0.5004, 0.3339, 0.5057], ["Si", 0.6653, 0.6663, 0.5052], ["Si", 0.8339, 0.9986, 0.5039], ["Si", 0.6634, 0.1649, 0.5043], ["Si", 0.8322, 0.5008, 0.5037], ["Si", 0.0007, 0.8344, 0.505], ["Si", 0.0012, 0.3338, 0.5029], ["C", 0.1667, 0.5, 0.4921], ["C", 0.3333, 0.8333, 0.4921], ["C", 0.1667, 1.0, 0.4921], ["C", 0.3333, 0.3333, 0.4921], ["C", 0.5, 0.6667, 0.4921], ["C", 0.5, 0.1667, 0.4921], ["C", 0.6667, 0.5, 0.4921], ["C", 0.8333, 0.8333, 0.4921], ["C", 0.6667, 1.0, 0.4921], ["C", 0.8333, 0.3333, 0.4921], ["C", 0.0, 0.6667, 0.4921], ["C", 0.0, 0.1667, 0.4921], ["Si", 0.1667, 0.5, 0.4537], ["Si", 0.3333, 0.8333, 0.4537], ["Si", 0.1667, 1.0, 0.4537], ["Si", 0.3333, 0.3333, 0.4537], ["Si", 0.5, 0.6667, 0.4537], ["Si", 0.5, 0.1667, 0.4537], ["Si", 0.6667, 0.5, 0.4537], ["Si", 0.8333, 0.8333, 0.4537], ["Si", 0.6667, 1.0, 0.4537], ["Si", 0.8333, 0.3333, 0.4537], ["Si", 0.0, 0.6667, 0.4537], ["Si", 0.0, 0.1667, 0.4537], ["C", 0.1667, 0.6667, 0.4409], ["C", 0.3333, 0.0, 0.4409], ["C", 0.1667, 0.1667, 0.4409], ["C", 0.3333, 0.5, 0.4409], ["C", 0.5, 0.8333, 0.4409], ["C", 0.5, 0.3333, 0.4409], ["C", 0.6667, 0.6667, 0.4409], ["C", 0.8333, 0.0, 0.4409], ["C", 0.6667, 0.1667, 0.4409], ["C", 0.8333, 0.5, 0.4409], ["C", 0.0, 0.8333, 0.4409], ["C", 0.0, 0.3333, 0.4409], ["Si", 0.1667, 0.6667, 0.4026], ["Si", 0.3333, 0.0, 0.4026], ["Si", 0.1667, 0.1667, 0.4026], ["Si", 0.3333, 0.5, 0.4026], ["Si", 0.5, 0.8333, 0.4026], ["Si", 0.5, 0.3333, 0.4026], ["Si", 0.6667, 0.6667, 0.4026], ["Si", 0.8333, 0.0, 0.4026], ["Si", 0.6667, 0.1667, 0.4026], ["Si", 0.8333, 0.5, 0.4026], ["Si", 0.0, 0.8333, 0.4026], ["Si", 0.0, 0.3333, 0.4026], ["C", 1.0, 0.5, 0.3899], ["C", 0.1667, 0.8333, 0.3899], ["C", 0.0, 0.0, 0.3899], ["C", 0.1667, 0.3333, 0.3899], ["C", 0.3333, 0.6667, 0.3899], ["C", 0.3333, 0.1667, 0.3899], ["C", 0.5, 0.5, 0.3899], ["C", 0.6667, 0.8333, 0.3899], ["C", 0.5, 1.0, 0.3899], ["C", 0.6667, 0.3333, 0.3899], ["C", 0.8333, 0.6667, 0.3899], ["C", 0.8333, 0.1667, 0.3899], ["Si", 1.0, 0.5, 0.3515], ["Si", 0.1667, 0.8333, 0.3515], ["Si", 0.0, 0.0, 0.3515], ["Si", 0.1667, 0.3333, 0.3515], ["Si", 0.3333, 0.6667, 0.3515], ["Si", 0.3333, 0.1667, 0.3515], ["Si", 0.5, 0.5, 0.3515], ["Si", 0.6667, 0.8333, 0.3515], ["Si", 0.5, 1.0, 0.3515], ["Si", 0.6667, 0.3333, 0.3515], ["Si", 0.8333, 0.6667, 0.3515], ["Si", 0.8333, 0.1667, 0.3515], ["C", 0.1667, 0.6667, 0.3387], ["C", 0.3333, 0.0, 0.3387], ["C", 0.1667, 0.1667, 0.3387], ["C", 0.3333, 0.5, 0.3387], ["C", 0.5, 0.8333, 0.3387], ["C", 0.5, 0.3333, 0.3387], ["C", 0.6667, 0.6667, 0.3387], ["C", 0.8333, 0.0, 0.3387], ["C", 0.6667, 0.1667, 0.3387], ["C", 0.8333, 0.5, 0.3387], ["C", 0.0, 0.8333, 0.3387], ["C", 0.0, 0.3333, 0.3387], ["H", 0.1667, 0.6667, 0.317], ["H", 0.3333, 0.0, 0.317], ["H", 0.1667, 0.1667, 0.317], ["H", 0.3333, 0.5, 0.317], ["H", 0.5, 0.8333, 0.317], ["H", 0.5, 0.3333, 0.317], ["H", 0.6667, 0.6667, 0.317], ["H", 0.8333, 0.0, 0.317], ["H", 0.6667, 0.1667, 0.317], ["H", 0.8333, 0.5, 0.317], ["H", 0.0, 0.8333, 0.317], ["H", 0.0, 0.3333, 0.317], ["Si", 0.0019, 0.5115, 0.9985], ["Si", 0.167, 0.8356, 0.9985], ["Si", 0.9982, 0.9995, 0.0004], ["Si", 0.1603, 0.3297, 0.9984], ["Si", 0.3326, 0.6593, 0.9981], ["Si", 0.3338, 0.1665, 0.9995], ["Si", 0.5043, 0.5009, 1.0], ["Si", 0.6647, 0.8331, 0.9993], ["Si", 0.4967, 0.0003, 0.0005], ["Si", 0.6708, 0.3371, 0.9999], ["Si", 0.8329, 0.6685, 0.0003], ["Si", 0.8323, 0.1669, 0.0083], ["C", 0.17, 0.6695, 0.0119], ["C", 0.3318, 0.0006, 0.013], ["C", 0.166, 0.1667, 0.0122], ["C", 0.3319, 0.4946, 0.012], ["C", 0.4982, 0.8325, 0.0116], ["C", 0.5011, 0.3323, 0.0126], ["C", 0.6675, 0.6695, 0.013], ["C", 0.8318, 0.9994, 0.0134], ["C", 0.6652, 0.1667, 0.0134], ["C", 0.8344, 0.5033, 0.013], ["C", 0.9996, 0.8334, 0.0128], ["C", 0.9981, 0.3383, 0.0121], ["Si", 0.1673, 0.6678, 0.0502], ["Si", 0.3321, 0.9992, 0.0508], ["Si", 0.1676, 0.1669, 0.0505], ["Si", 0.3332, 0.4985, 0.0503], ["Si", 0.4987, 0.8321, 0.0503], ["Si", 0.4999, 0.3332, 0.0507], ["Si", 0.6665, 0.667, 0.0509], ["Si", 0.8328, 0.9987, 0.052], ["Si", 0.6656, 0.1667, 0.052], ["Si", 0.8336, 0.5012, 0.0509], ["Si", 0.0005, 0.833, 0.0508], ["Si", 0.0005, 0.3354, 0.0515], ["C", 0.1667, 0.5, 0.0637], ["C", 0.3333, 0.8333, 0.0637], ["C", 0.1667, 1.0, 0.0637], ["C", 0.3333, 0.3333, 0.0637], ["C", 0.5, 0.6667, 0.0637], ["C", 0.5, 0.1667, 0.0637], ["C", 0.6667, 0.5, 0.0637], ["C", 0.8333, 0.8333, 0.0637], ["C", 0.6667, 1.0, 0.0637], ["C", 0.8333, 0.3333, 0.0637], ["C", 0.0, 0.6667, 0.0637], ["C", 0.0, 0.1667, 0.0637], ["Si", 0.1667, 0.5, 0.1021], ["Si", 0.3333, 0.8333, 0.1021], ["Si", 0.1667, 1.0, 0.1021], ["Si", 0.3333, 0.3333, 0.1021], ["Si", 0.5, 0.6667, 0.1021], ["Si", 0.5, 0.1667, 0.1021], ["Si", 0.6667, 0.5, 0.1021], ["Si", 0.8333, 0.8333, 0.1021], ["Si", 0.6667, 1.0, 0.1021], ["Si", 0.8333, 0.3333, 0.1021], ["Si", 0.0, 0.6667, 0.1021], ["Si", 0.0, 0.1667, 0.1021], ["C", 0.1667, 0.6667, 0.1149], ["C", 0.3333, 0.0, 0.1149], ["C", 0.1667, 0.1667, 0.1149], ["C", 0.3333, 0.5, 0.1149], ["C", 0.5, 0.8333, 0.1149], ["C", 0.5, 0.3333, 0.1149], ["C", 0.6667, 0.6667, 0.1149], ["C", 0.8333, 0.0, 0.1149], ["C", 0.6667, 0.1667, 0.1149], ["C", 0.8333, 0.5, 0.1149], ["C", 0.0, 0.8333, 0.1149], ["C", 0.0, 0.3333, 0.1149], ["Si", 0.1667, 0.6667, 0.1532], ["Si", 0.3333, 0.0, 0.1532], ["Si", 0.1667, 0.1667, 0.1532], ["Si", 0.3333, 0.5, 0.1532], ["Si", 0.5, 0.8333, 0.1532], ["Si", 0.5, 0.3333, 0.1532], ["Si", 0.6667, 0.6667, 0.1532], ["Si", 0.8333, 0.0, 0.1532], ["Si", 0.6667, 0.1667, 0.1532], ["Si", 0.8333, 0.5, 0.1532], ["Si", 0.0, 0.8333, 0.1532], ["Si", 0.0, 0.3333, 0.1532], ["C", 1.0, 0.5, 0.1659], ["C", 0.1667, 0.8333, 0.1659], ["C", 0.0, 0.0, 0.1659], ["C", 0.1667, 0.3333, 0.1659], ["C", 0.3333, 0.6667, 0.1659], ["C", 0.3333, 0.1667, 0.1659], ["C", 0.5, 0.5, 0.1659], ["C", 0.6667, 0.8333, 0.1659], ["C", 0.5, 1.0, 0.1659], ["C", 0.6667, 0.3333, 0.1659], ["C", 0.8333, 0.6667, 0.1659], ["C", 0.8333, 0.1667, 0.1659], ["Si", 1.0, 0.5, 0.2043], ["Si", 0.1667, 0.8333, 0.2043], ["Si", 0.0, 0.0, 0.2043], ["Si", 0.1667, 0.3333, 0.2043], ["Si", 0.3333, 0.6667, 0.2043], ["Si", 0.3333, 0.1667, 0.2043], ["Si", 0.5, 0.5, 0.2043], ["Si", 0.6667, 0.8333, 0.2043], ["Si", 0.5, 1.0, 0.2043], ["Si", 0.6667, 0.3333, 0.2043], ["Si", 0.8333, 0.6667, 0.2043], ["Si", 0.8333, 0.1667, 0.2043], ["C", 0.1667, 0.6667, 0.2171], ["C", 0.3333, 0.0, 0.2171], ["C", 0.1667, 0.1667, 0.2171], ["C", 0.3333, 0.5, 0.2171], ["C", 0.5, 0.8333, 0.2171], ["C", 0.5, 0.3333, 0.2171], ["C", 0.6667, 0.6667, 0.2171], ["C", 0.8333, 0.0, 0.2171], ["C", 0.6667, 0.1667, 0.2171], ["C", 0.8333, 0.5, 0.2171], ["C", 0.0, 0.8333, 0.2171], ["C", 0.0, 0.3333, 0.2171], ["H", 0.1667, 0.6667, 0.2388], ["H", 0.3333, 0.0, 0.2388], ["H", 0.1667, 0.1667, 0.2388], ["H", 0.3333, 0.5, 0.2388], ["H", 0.5, 0.8333, 0.2388], ["H", 0.5, 0.3333, 0.2388], ["H", 0.6667, 0.6667, 0.2388], ["H", 0.8333, 0.0, 0.2388], ["H", 0.6667, 0.1667, 0.2388], ["H", 0.8333, 0.5, 0.2388], ["H", 0.0, 0.8333, 0.2388], ["H", 0.0, 0.3333, 0.2388], ["Sr", 0.5874, 0.3199, 0.8846], ["O", 0.8267, 0.6628, 0.5882], ["O", 0.6236, 0.6821, 0.8306], ["O", 0.1301, 0.7742, 0.5882], ["O", 0.025, 0.3023, 0.8966], ["Sr", 0.9525, 0.9353, 0.6686], ["Sr", 0.5431, 0.128, 0.7666], ["O", 0.0042, 0.5298, 0.9657], ["O", 0.0252, 0.0548, 0.8674], ["O", 0.6052, 0.0858, 0.8111], ["O", 0.5207, 0.3522, 0.9266], ["O", 0.7143, 0.0069, 0.8627], ["Ti", 0.0178, 0.6917, 0.9385], ["O", 0.6899, 0.67, 0.9216], ["O", 0.2209, 0.3976, 0.7547], ["Ti", 0.1314, 0.9998, 0.9469], ["Ti", 0.0434, 0.7287, 0.8272], ["O", 0.7743, 0.3583, 0.7578], ["O", 0.7743, 0.8449, 0.7018], ["O", 0.2713, 0.764, 0.6473], ["O", 0.5284, 0.5108, 0.7751], ["O", 0.5225, 0.274, 0.64], ["Ti", 0.8198, 0.8569, 0.9406], ["Ti", 0.9784, 0.3056, 0.6635], ["N", 0.3225, 0.1668, 0.7625], ["Sr", 0.3229, 0.3529, 0.6212], ["O", 0.9688, 0.6665, 0.6691], ["Ti", 0.8927, 0.4794, 0.7841], ["O", 0.8367, 0.5163, 0.9202], ["N", 0.7009, 0.3392, 0.5904], ["O", 0.3613, 0.8368, 0.763], ["Sr", 0.7799, 0.7933, 0.8743], ["Sr", 0.9043, 0.1958, 0.8371], ["Sr", 0.1252, 0.563, 0.6176], ["O", 0.9759, 0.7361, 0.8606], ["Sr", 0.2388, 0.5792, 0.7894], ["O", 0.7958, 0.0148, 0.7445], ["Sr", 0.609, 0.6417, 0.7311], ["O", 0.1069, 0.8977, 0.8101], ["N", 0.9539, 0.3286, 0.699], ["Sr", 0.8925, 0.3057, 0.9408], ["N", 0.5113, 0.0191, 0.5955], ["Sr", 0.7238, 0.0637, 0.7011], ["N", 0.6106, 0.1392, 0.9171], ["O", 0.8758, 0.6103, 0.8075], ["Sr", 0.9914, 0.5176, 0.8783], ["O", 0.8311, 0.6654, 0.9666], ["O", 0.8716, 0.7804, 0.752], ["Sr", 0.3775, 0.8214, 0.9366], ["Sr", 0.2429, 0.9533, 0.6196], ["Sr", 0.2412, 0.4679, 0.7059], ["N", 0.3509, 0.1793, 0.5917], ["Sr", 0.3259, 0.4153, 0.9372], ["O", 0.195, 0.9688, 0.6668], ["Sr", 0.4989, 0.8062, 0.6235], ["O", 0.1875, 0.6877, 0.8335], ["O", 0.9954, 0.9851, 0.5907], ["N", 0.6841, 0.3347, 0.9654], ["O", 0.1291, 0.3178, 0.9663], ["N", 0.9815, 0.992, 0.9661], ["Sr", 0.3291, 0.1291, 0.7061], ["O", 0.9746, 0.092, 0.8016], ["Sr", 0.8335, 0.8356, 0.7991], ["Ti", 0.532, 0.1917, 0.9462], ["Sr", 0.9305, 0.5318, 0.7184], ["O", 0.0684, 0.0366, 0.716], ["Sr", 0.1424, 0.8711, 0.7608], ["O", 0.5012, 0.0233, 0.9679], ["Ti", 0.5265, 0.206, 0.6066], ["O", 0.8649, 0.1061, 0.6544], ["O", 0.5032, 0.5085, 0.5908], ["O", 0.3246, 0.44, 0.8172], ["Ti", 0.3791, 0.8314, 0.7266], ["O", 0.0445, 0.6016, 0.7637], ["N", 0.5236, 0.3341, 0.8257], ["O", 0.1766, 0.3988, 0.6557], ["O", 0.4441, 0.712, 0.7153], ["O", 0.9031, 0.3781, 0.6373], ["N", 0.8239, 0.9956, 0.915], ["Ti", 0.3684, 0.3517, 0.7556], ["O", 0.3325, 0.1589, 0.9656], ["Ti", 0.6832, 0.5169, 0.9415], ["O", 0.4241, 0.3892, 0.7191], ["Ti", 0.5875, 0.2031, 0.8351], ["O", 0.3344, 0.6627, 0.5897], ["Sr", 0.9699, 0.2336, 0.7647], ["O", 0.7714, 0.7634, 0.6377], ["N", 0.193, 0.7653, 0.7114], ["Sr", 0.825, 0.1669, 0.6088], ["Ti", 0.0188, 0.1286, 0.8996], ["O", 0.1408, 0.6992, 0.9123], ["N", 0.689, 0.8606, 0.5902], ["O", 0.3367, 0.6406, 0.9659], ["O", 0.1259, 0.3328, 0.5897], ["Sr", 0.1822, 0.9421, 0.8823], ["Sr", 0.4722, 0.8551, 0.844], ["O", 0.4933, 0.0269, 0.7175], ["Ti", 0.8921, 0.9291, 0.7306], ["N", 0.9961, 0.8518, 0.9233], ["Sr", 0.2226, 0.1631, 0.8139], ["O", 0.9751, 0.3918, 0.8018], ["Ti", 0.1608, 0.7843, 0.6747], ["O", 0.5041, 0.8341, 0.8952], ["O", 0.7608, 0.3127, 0.8547], ["N", 0.1615, 0.8449, 0.9634], ["O", 0.4426, 0.0753, 0.8589], ["Sr", 0.7641, 0.5078, 0.6342], ["O", 0.528, 0.5047, 0.9675], ["Ti", 0.5133, 0.4973, 0.8142], ["Ti", 0.6622, 0.0081, 0.8975], ["Ti", 0.8197, 0.8174, 0.6041], ["O", 0.1858, 0.1466, 0.9164], ["O", 0.681, 0.8439, 0.9666]]}, "definitions": "The barrier for holes is the channel's valence edge less the insulator's, and that for electrons is the insulator's conduction edge less the channel's. By our own rule, the glass's valence edge passes over one filled level for every 20 anions, which in oxides usually puts it 0.2 to 0.7 eV under the highest, and with nitrogen can put it further. Its conduction edge passes over up to as many empty levels that are spread over fewer than ten atoms.", "run_times": ["r²SCAN and HSE06 on the channel's crystal (8 atoms): 8 s on 16 vCPUs (Intel Xeon).", "melt, quench and vibrations of the glass with PET-MAD, 6 runs (102 atoms): 1,226 to 2,129 s each on 4 vCPUs (AMD EPYC, Intel Xeon).", "r²SCAN relaxation of the glass in the DFT code, 6 runs (102 atoms): 245 to 1,221 s each on 16 vCPUs (Intel Xeon).", "levels of the glass in the DFT code, once with HSE06 and twice with dielectric-dependent PBE0, 6 runs (102 atoms): 461 to 1,799 s each on 16 vCPUs (Intel Xeon).", "melt and quench of the insulator on the channel with PET-MAD, 10 runs (281 atoms): 796 to 1,442 s each on 16 vCPUs (AMD EPYC, Intel Xeon).", "r²SCAN relaxation of the stack in the DFT code, 10 runs (377 atoms): 291 to 972 s each on 16 vCPUs (Intel Xeon)."]}